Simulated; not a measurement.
{"formula": "Ag2SbS3", "space_group": "Immm", "property": "optical response and colour of a metal", "method": {"name": "r²SCAN", "program": "dft", "known_error": "In our tests on 21 metals, its reflectance near 633 nm missed the measured one by 4 percentage points in the median, but by 19 to 28 in copper, TiN and AuAl₂, and in an earlier test by 38 in VN."}, "notes": ["The spectrum is that of independent particles, without local fields or spin–orbit coupling. The free electrons' damping isn't calculated, but taken as 0.1 eV. The transitions between bands are smeared by 0.1 eV, and their lifetimes, which would smooth peaks and dips, are left out.", "A reflectance is a flat surface's at normal incidence, and the colour is that of its mirror reflection in daylight. They and ε are means over polarisations. The film is free-standing and has that mean ε, and the sunlight is AM1.5G. The sphere is far smaller than the wavelength, and a value for a range is a mean over photon energy. The dip is the lowest clear local minimum from 390 to 750 nm, and its place is only rough.", "r²SCAN puts the filled d bands of Ag too high, so any transitions from them begin too low, in a true metal by some tenths of an eV.", "The lowest plasmon is taken as the first energy at which ε₁ rises through zero with an ε₂ under 2, or under 5 if that zero is sharp. The strongest peak of energy loss can lie far higher. Over 8 eV ε₁ often grazes zero, so the plasmon can be many eV wide, and another zero could have counted. Its energy hasn't been tested against measurement."], "values": {"unscreened_plasma_energy_of_free_electrons_eV": 3.64, "least_unscreened_plasma_energy_over_polarisations_eV": 2.42, "polarisation_of_plasmon_and_onset": "along b", "lowest_plasmon_eV": 17.54, "interband_onset_eV": null, "reflectance_percent": {"450 nm": 45, "550 nm": 34, "633 nm": 35, "650 nm": 35}, "permittivity_at_633_nm": {"ε1": 6.0, "ε2": 5.7}, "dip_in_reflectance": {"wavelength_nm": 740, "reflectance_percent": 32}, "interband_ε2": {"0.5 eV": 30, "0.75 eV": 22, "1 eV": 14, "1.25 eV": 12, "1.5 eV": 8.4, "2 eV": 5.3, "3 eV": 16, "5 eV": 7.0}, "colour_CIELAB": {"L*": 66, "a*": 1, "b*": -11, "C*": 11}, "sunlight_absorbed_by_an_opaque_piece_percent": 56, "daylight_through_a_10_nm_film_percent": 48, "width_of_hyperbolic_range_eV": 0.0, "absorption_of_a_small_sphere_in_water_um2_per_um3": {"400 to 700 nm": 10, "700 to 1350 nm": 9.8}, "mean_interband_ε2_from_800_to_2500_nm": 17}, "structure": {"cell": {"a": 3.863, "b": 5.294, "c": 11.687}, "sites": [["Ag", "4i", 0, 0, 0.3343], ["Sb", "2a", 0, 0, 0], ["S", "2d", 0.5, 0, 0.5], ["S", "4j", 0.5, 0, 0.1626]], "relaxed_in": "r²SCAN", "starting_structure": "a calculated one from the Alexandria database"}, "ground_state": {"method": "r²SCAN", "program": "dft", "energy_above_hull_meV_per_atom": 46, "magnetic_order": "none"}, "notes_on_the_results": {"notes": ["The free electrons' plasma energy is 3.64 eV (3.0 along a, 5.0 along b and 2.4 along c). The plasmon is given for light polarised along b, where the crystal conducts best. That polarisation's ε₁ first rises through zero at 2.07 eV, but with an ε₂ of 7.6 that is too damped to count as a plasmon. The lowest zero that is sharp, or has little loss, is the plasmon at 17.54 eV.", "Up to 8 eV, the mean ε₂ of the transitions between bands has a local peak of 17 at 3.2 eV. For light polarised along b, the ε₂ of the transitions between bands is already over 1 at 0.3 eV, the lowest energy that is looked at, so no onset is given. A clear window, in which it stays under 1 just above the plasmon, is looked for only where the plasmon lies under 5 eV.", "At 633 nm, by axis, ε is 11 + 4.5i along a, −2.5 + 9.4i along b and 9.5 + 3.1i along c. Depending on the polarisation, it reflects 31% along a, 48% along b and 28% along c, a contrast of 20 points.", "Between 0.5 and 5 eV, a small sphere of it in water absorbs with its most prominent peak at 1.41 eV, where its cross-section for each volume is 13 μm² per μm³ and ε is 0.67 + 6.8i for the polarisation that absorbs most. By 5 eV that cross-section has risen further, to 67. The sphere's plasmon needs ε₁ near −3.5 and a small ε₂.", "From 4.87 eV to 5.91 eV, ε₁ is negative for one polarisation and positive for another, and that is the widest of several such stretches. But to count as hyperbolic it has to be larger in size than ε₂ in both, and no such range is 0.05 eV wide. Within that stretch it comes nearest at 5.24 eV, where ε is −1.8 + 6.7i along a, 1.3 + 6.2i along b and −1.9 + 6.0i along c."]}, "run_times": {"this_property": ["r²SCAN single point with independent-particle optics (6 atoms, 480 k-points, 240-point k-mesh for the optics, 71 bands, k·p interpolation between the k-points): 53 s on 4 vCPUs (Intel Xeon)."]}}